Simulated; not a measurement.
{"formula": "Ca4SiN4", "space_group": "P2_1/c", "property": "point defect", "of": {"defect": "interstitial H"}, "method": {"name": "DD-RSH-CAM supercell at one k-point, with the atoms held where r²SCAN left them after a search in PBEsol, and corrected for its size", "program": "VASP 6.6.1, with our DFT code for the band gap and the permittivities, and pydefect 0.10.1 for the correction", "known_error": "Hydrogen's levels were 0.13 eV from measured ones on average in eight semiconductors."}, "notes": ["Charges from +1 to −1 were calculated, in a supercell of 72 atoms whose images lie 10.9 Å apart. There, at one mean-value k-point, away from Γ, VASP relaxed twelve defect structures with PBEsol, and then, with r²SCAN, the best at each charge that the defect held. A relaxation stops, often at its first step in the second functional, once it is predicted to gain under 4 meV more in the first or 8 meV in the second, and that gain is counted. One that runs out of steps may have up to 50 meV left. The size correction (after Kumagai and Oba) uses a static permittivity of 13.2 to 17.7 by axis.", "Only its likeliest places were calculated, so a lower one may have been missed. Only the nearest neighbours are listed, so longer bonds may be left out.", "The remaining notes are on the crystal's structure and ground state.", "The gap in r²SCAN is typically 20 to 30% too narrow, by our tests."], "caution": "Some of these results are doubtful; see the notes after them.", "values": {"host_band_gap_eV": 2.93, "stable_charges": null, "transition_levels": [{"charges": "+1/-1", "above_valence_band_eV": null, "below_conduction_band_eV": null}]}, "structure": {"cell": {"a": 9.138, "b": 5.958, "c": 10.952, "beta": 116.29}, "sites": [["Ca", "4e", 0.0459, 0.0805, 0.3787], ["Ca", "4e", 0.149, 0.0776, 0.154], ["Ca", "4e", 0.3548, 0.6514, 0.2317], ["Ca", "4e", 0.4194, 0.244, 0.4563], ["Si", "4e", 0.233, 0.6464, 0.4516], ["N", "4e", 0.0941, 0.7458, 0.5114], ["N", "4e", 0.1626, 0.0684, 0.8256], ["N", "4e", 0.3001, 0.621, 0.8885], ["N", "4e", 0.3984, 0.5306, 0.6047]], "relaxed_in": "r²SCAN", "starting_structure": "a measured one from the Crystallography Open Database"}, "ground_state": {"method": "r²SCAN", "program": "our DFT code", "energy_above_hull_meV_per_atom": 0, "magnetic_order": "none"}, "notes_on_the_results": {"notes": ["VASP then ran DD-RSH-CAM on two of the defect's structures and on the perfect cell, with the atoms held. Those are the states that were stable in r²SCAN or might become so, and the hybrid hasn't tested any other charge. The valence-band top is the perfect cell's highest level, moved by r²SCAN's step from its k-point to the true top, and the gap of 2.9 eV is DD-RSH-CAM's by our DFT code. DD-RSH-CAM's share of exact exchange falls from 100% at short range to 19% at long range, which is the inverse of the crystal's electronic permittivity, and is half way between at 0.4 Å.", "As the Fermi level rises through the gap, the defect's charge seems to go from +1 to −1. (+1/−1) isn't settled: at a charge of 0, the search for a trapped electron found only one that has at most a quarter of its orbital on any one atom, and whose depth this method can't give. Such a carrier can still be a small polaron that one atom shares with its neighbours. By r²SCAN or r²SCAN+rVV10, with the self-interaction taken out, most that we examined had over two thirds of their orbital on seven atoms. Whatever that state's energy, the charges +1 and −1 cross 1.99 eV above the valence-band top and 0.94 eV below the conduction-band bottom, so the donor level is at least that deep. The charge of −1 may not be stable at all, since the state at a charge of 0 may lie lower.", "Counting from the valence-band top, the study from r²SCAN's energies, in HSE06's gap of 2.5 eV, has (+1/−1) unsettled at 1.51 eV.", "At a charge of +1, it has 1 N at 1.03 Å. At a charge of −1, it has 4 Ca at 2.15 to 2.44 Å.", "The remaining notes are on the crystal's structure and ground state.", "Learned potentials relaxed some other structures of this formula and put them higher, and DFT didn't calculate them, so one may still be lower."]}, "run_times": {"this_property": ["Our DFT code, r²SCAN DFPT permittivity and Born charges with their ground state (36 atoms, 36 k-points, further k-points of its own for the field's response): 74 s on 16 vCPUs (AMD EPYC).", "Our DFT code, RPA@r²SCAN dielectric matrix at one q-point with its ground state (36 atoms, 2 k-points, 2,230 empty bands, 100 eV screening cutoff): 84 s on 16 vCPUs (AMD EPYC).", "Our DFT code, DD-RSH-CAM single point (36 atoms, 24 k-points): 4.0 min on 32 vCPUs (Intel Xeon).", "Our DFT code, r²SCAN single point (36 atoms, 24 k-points): 13 s on 4 vCPUs (Intel Xeon 6975P-C).", "Our DFT code, HSE06 single point (36 atoms, 24 k-points): 2.1 min on 32 vCPUs (AMD EPYC).", "Our DFT code, r²SCAN single point with band energies (36 atoms, 50 k-points, bands at 4 k-points): 9 s on 16 vCPUs (AMD EPYC).", "Our DFT code, r²SCAN DFPT Γ-point phonons, permittivity and Born charges with their ground state (36 atoms, 36 k-points, further k-points of its own for the field's response): 1.9 min on 16 vCPUs (AMD EPYC).", "pydefect, finite-size charge corrections, 17 runs: 2 to 3 s each on 4 vCPUs, summing to 36 s.", "Its runs, timed or not, include those on the perfect crystal, and the semilocal search for the defect's structures."]}}